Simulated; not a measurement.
{"subject": "A step of wet etching: the Si–O bond of Si(OH)₃–OSiH₃, attacked in water by H₃PO₄, with 2 further water molecules", "context": "The cluster is a free molecule that stands for one site of SiO₂, with no lattice to hold it. The etchant is met in hot phosphoric acid. Clusters and etchants are crossed systematically, so this needn't be a workable etch, and one step's rate isn't a film's etch rate.", "cluster_smiles": "O[Si:1](O)(O)[O:2][SiH3]", "etchant_smiles": "[OH:3]P(O)(O)=O", "numbered_atoms": "1 is the centre, 2 leaves it, and 3 or an atom like it attacks. Protons on N, O, S and halogens are free to move, so the names are of the starting forms.", "total_charge": 0, "method": {"search": "A learned potential (OrbMol-v2), with a correction for the solvent that we fitted to DFT, searched at random for the complexes, intermediates and saddles, with protons passing directly or by way of the other molecules. It kept only paths on which the named etchant breaks the named bond, though a water may bind the centre too, and which leave the cluster's other bonds whole. So an attack by another of the molecules, on another bond or on a capping group may be faster. Most of that search ran on a quicker network that we taught to copy the potential, which then refined the lowest. All structures are closed shells, so no path by way of radicals, or of the solid's own electrons and holes, was searched.", "structures_and_vibrations": "B3LYP-D4 in PySCF, in a C-PCM continuum of water with SMD's radii (but at least 2 Å for metals), then converged the lowest candidates, followed each saddle downhill to both its ends by relaxations in short steps, and gave the vibrations, by differences of its forces. Its basis is def2-SVP on H to F, and def2-TZVP on heavier atoms without the main groups' f functions, with diffuse functions on N, chalcogens and halogens. Every structure, vibration and energy here is from DFT or beyond. ", "energies": "Final energies are single points by PySCF, in the def2-TZVPD basis with density fitting, in SMD's continuum of water at 25 °C, with SMD18's radii for Br and I and at least 2 Å for each metal. Elements past Kr have def2's scalar-relativistic core potentials, and there is no other relativity, no spin–orbit coupling and no counterpoise correction. The second continuum is C-PCM, with 1.2 times the van der Waals radii (1.32 Å for H, and at least 2.4 Å for metals) and no surface tensions. The values in a vacuum are on the same structures. There most ions with two or more negative charges don't bind their last electrons, which only the basis holds in. CCSD(T) is a composite estimate of its basis limit in a vacuum, with ωB97M-V's solvation energy added: Hartree–Fock in quadruple zeta, MP2's correlation extrapolated from triple and quadruple zeta (both by PySCF), and Psi4's DLPNO-CCSD(T) less its local MP2 in triple zeta, with its normal cut-offs, but for a tight one on pairs and looser ones on triples. The bases are jun-cc-pV(n+d)Z for H, B to F and Al to Cl, cc-pwCVnZ for the d block, and aug-cc-pwCVnZ less its highest diffuse shell for the heavier p block, with core potentials from Cu on. The d block's outer cores and the heavier p block's d shells are correlated, and other cores are frozen. On 14 small reactions of ours, the local approximation was 0.014 eV (0.6% of their mean size) from canonical CCSD(T) on average, and at most 0.04 eV (3%), and bound every complex a little too weakly.", "charges_and_bond_orders": "Charges, Wiberg's bond orders (both in intrinsic atomic orbitals) and frontier levels are ωB97M-V's in SMD. Atoms are numbered by their lines in that point's own structure, and angles are in degrees.", "free_energies": "A free energy adds to each method's energy the zero-point and thermal terms of a rigid rotor and harmonic oscillator, with Grimme's free-rotor entropy for soft modes, at 1 mol/L. Each state is the lowest arrangement that was found for it, with no symmetry number or entropy of conformers, so values are for one bond. Changes of conformer and of hydrogen bonds, the moves of protons away from an intermediate's centre or within the reactants' and products' complexes, and a metal's uptake of water are all taken to be fast.", "barriers_and_rates": "The barrier is the largest rise in free energy along the path, from the separate reactants, their complex, or any intermediate that is reached before that rise's top. B3LYP-D4, with estimated thermal terms, judges which minima off the path are so reached. But where such a minimum seemed deep enough to raise the barrier, and its way in lay within about 30 kJ/mol of that top, ωB97M-V at 25 °C settles it for all methods. Every method's barrier is along the path that is lowest by ωB97M-V, which needn't be its own lowest. Rates are Eyring's, with no tunnelling or recrossing. The continuum is that of pure water at 25 °C at every temperature, which is a rough stand-in for a hot or concentrated bath, and its own entropy is counted in the energy. Bringing molecules together costs a gas's entropy here, so a barrier from the separate reactants probably grows too fast with temperature, by roughly 15 kJ/mol in 100 K, and these rates give no reliable activation energy."}, "known_errors": "These calculations missed their check against measurements, in every method. On 31 measured rates of molecules in water, ωB97M-V's barriers are 13 kJ/mol (17%) off on average, which is over a hundredfold in rate. It orders 49 of 53 clearly different pairs of molecules' rates rightly, but its differences are about as far off as the measured ones are large. Against 19 etch rates of Si, Ge and their compounds, each taken as one site's barrier, it's 27 kJ/mol (30%) off, and orders only 16 of 21 clear pairs rightly, so it doesn't predict selectivities. Its 22 activation energies are 30 kJ/mol (51%) too low on average. No molecule tested an oxidation, fluoride's attack on Si, or any bond of Si or Ge but Si–O, and nothing tested HfO₂, ZrO₂, a low-k film or any III–V compound but AlN. For Si–O bonds, ωB97M-V's barriers are 13 kJ/mol (19%) too high on average for four methylsiloxanes with H₃O⁺ and OH⁻, but 30 (30%) too low against six etch rates of silica. In our own tests, three new searches in place of the one, with an earlier and less thorough way of following them up, moved 102 barriers by 4 kJ/mol (6%) on average, 13 of them by over 10, and by at most 26. Converging and vibrating the structures again in a triple-zeta basis on every atom moved 21 smaller cases' barriers by 1.2 kJ/mol (1.4%) on average, and by at most 4. The forces leave out the grid's response. Adding it, on a finer grid, moved 34 structures' free energies by 0.3 kJ/mol on average (0.4% of a typical barrier), and by at most 3.", "separate_reactants": {"about": "The zero of every level is the cluster alone at 1 mol/L, and the etchant together with its waters at 1 mol/L, each in the continuum. The etchant's waters are arranged as in a further search, for forms with fewer hydrogen bonds, whose softer vibrations lower the free energy. ", "cluster": {"centre": "Si2", "centre's_charge": 1.97, "centre's_neighbours": [{"atoms": "Si2–O5", "group": "O(Si), which leaves", "length_ang": 1.618, "bond_order": 0.72, "charge": -1.03, "hydrogen_bonds_accepted": 0}, {"atoms": "Si2–O1", "group": "OH", "length_ang": 1.633, "bond_order": 0.75, "charge": -0.91, "hydrogen_bonds_accepted": 0, "angle_from_the_leaving_atom": 112}, {"atoms": "Si2–O3", "group": "OH", "length_ang": 1.638, "bond_order": 0.75, "charge": -0.92, "hydrogen_bonds_accepted": 0, "angle_from_the_leaving_atom": 105}, {"atoms": "Si2–O4", "group": "OH", "length_ang": 1.633, "bond_order": 0.75, "charge": -0.91, "hydrogen_bonds_accepted": 0, "angle_from_the_leaving_atom": 112}], "highest_filled_eV": -11.136, "lowest_empty_eV": 0.59}, "etchant_with_its_waters": {"molecules": "H₃PO₄ + 2 H₂O", "highest_filled_eV": -11.094}}, "mechanism": "associative: the centre takes a new group, and the bond breaks afterwards", "lowest_path_found": [{"point": "the reactants' complex", "molecules": "Si₂H₆O₄ + H₃PO₄ + 2 H₂O", "free_energy_at_25_C_kJ_per_mol": {"ωB97M-V": 20.6, "PBE0-D3(BJ)": 14.5, "r²SCAN-D4": 15.0, "LC-ωPBE-D3(BJ)": 20.1, "ωB97M-V in C-PCM": 19.2}, "energy_without_thermal_terms_by_ωB97M-V_kJ_per_mol": -50.9, "centre": "Si2", "centre's_charge": 1.96, "centre's_neighbours": [{"atoms": "Si2–O5", "group": "O(Si), which leaves", "length_ang": 1.615, "bond_order": 0.74, "charge": -1.02, "hydrogen_bonds_accepted": 0}, {"atoms": "Si2–O1", "group": "OH", "length_ang": 1.63, "bond_order": 0.77, "charge": -0.91, "hydrogen_bonds_accepted": 0, "angle_from_the_leaving_atom": 110}, {"atoms": "Si2–O3", "group": "OH", "length_ang": 1.648, "bond_order": 0.71, "charge": -0.88, "hydrogen_bonds_accepted": 1, "angle_from_the_leaving_atom": 111}, {"atoms": "Si2–O4", "group": "OH", "length_ang": 1.629, "bond_order": 0.74, "charge": -0.89, "hydrogen_bonds_accepted": 1, "angle_from_the_leaving_atom": 112}]}, {"point": "saddle 1", "what": "Between the two ends of its descents, Si2–O10 forms.", "unstable_mode_per_cm": "115i", "that_mode_mostly_changes": ["Si2–O10"], "free_energy_at_25_C_kJ_per_mol": {"ωB97M-V": 47.5, "PBE0-D3(BJ)": 46.0, "r²SCAN-D4": 42.4, "LC-ωPBE-D3(BJ)": 49.5, "ωB97M-V in C-PCM": 39.3}, "energy_without_thermal_terms_by_ωB97M-V_kJ_per_mol": -25.2, "centre": "Si2", "centre's_charge": 1.9, "centre's_neighbours": [{"atoms": "Si2–O5", "group": "O(Si), which leaves", "length_ang": 1.672, "bond_order": 0.65, "charge": -1.04, "hydrogen_bonds_accepted": 0}, {"atoms": "Si2–O1", "group": "OH", "length_ang": 1.647, "bond_order": 0.74, "charge": -0.91, "hydrogen_bonds_accepted": 0, "angle_from_the_leaving_atom": 98}, {"atoms": "Si2–O3", "group": "OH", "length_ang": 1.668, "bond_order": 0.68, "charge": -0.87, "hydrogen_bonds_accepted": 1, "angle_from_the_leaving_atom": 99}, {"atoms": "Si2–O4", "group": "OH", "length_ang": 1.664, "bond_order": 0.7, "charge": -0.87, "hydrogen_bonds_accepted": 1, "angle_from_the_leaving_atom": 99}, {"atoms": "Si2–O10", "group": "O(P)", "length_ang": 2.198, "bond_order": 0.25, "charge": -1.0, "hydrogen_bonds_accepted": 0, "angle_from_the_leaving_atom": 179}], "other_imaginary_modes_counted_as_real_per_cm": ["113i"]}, {"point": "intermediate 1", "what": "an adduct", "molecules": "Si₂H₉PO₈ + 2 H₂O", "free_energy_at_25_C_kJ_per_mol": {"ωB97M-V": 41.6, "PBE0-D3(BJ)": 37.7, "r²SCAN-D4": 33.8, "LC-ωPBE-D3(BJ)": 40.6, "ωB97M-V in C-PCM": 33.0}, "energy_without_thermal_terms_by_ωB97M-V_kJ_per_mol": -29.2, "centre": "Si2", "centre's_charge": 1.88, "centre's_neighbours": [{"atoms": "Si2–O5", "group": "O(Si), which leaves", "length_ang": 1.71, "bond_order": 0.6, "charge": -1.04, "hydrogen_bonds_accepted": 0}, {"atoms": "Si2–O1", "group": "OH", "length_ang": 1.663, "bond_order": 0.72, "charge": -0.91, "hydrogen_bonds_accepted": 0, "angle_from_the_leaving_atom": 94}, {"atoms": "Si2–O3", "group": "OH", "length_ang": 1.687, "bond_order": 0.66, "charge": -0.86, "hydrogen_bonds_accepted": 1, "angle_from_the_leaving_atom": 94}, {"atoms": "Si2–O4", "group": "OH", "length_ang": 1.68, "bond_order": 0.68, "charge": -0.87, "hydrogen_bonds_accepted": 1, "angle_from_the_leaving_atom": 94}, {"atoms": "Si2–O10", "group": "O(P)", "length_ang": 1.925, "bond_order": 0.39, "charge": -0.97, "hydrogen_bonds_accepted": 0, "angle_from_the_leaving_atom": 179}], "imaginary_modes_counted_as_real_per_cm": ["16i"]}, {"point": "saddle 2", "what": "Between the two ends of its descents, H21 moves from O12 to O5.", "unstable_mode_per_cm": "570i", "that_mode_mostly_changes": ["O12–H21", "O5–H21"], "free_energy_at_25_C_kJ_per_mol": {"ωB97M-V": 68.8, "PBE0-D3(BJ)": 65.8, "r²SCAN-D4": 60.5, "LC-ωPBE-D3(BJ)": 65.6, "ωB97M-V in C-PCM": 76.0}, "energy_without_thermal_terms_by_ωB97M-V_kJ_per_mol": -9.0, "centre": "Si2", "centre's_charge": 1.87, "centre's_neighbours": [{"atoms": "Si2–O5", "group": "OH(Si), which leaves", "length_ang": 1.842, "bond_order": 0.45, "charge": -0.9, "hydrogen_bonds_accepted": 0}, {"atoms": "Si2–O1", "group": "OH", "length_ang": 1.676, "bond_order": 0.69, "charge": -0.88, "hydrogen_bonds_accepted": 1, "angle_from_the_leaving_atom": 91}, {"atoms": "Si2–O3", "group": "OH", "length_ang": 1.653, "bond_order": 0.73, "charge": -0.89, "hydrogen_bonds_accepted": 0, "angle_from_the_leaving_atom": 87}, {"atoms": "Si2–O4", "group": "OH", "length_ang": 1.678, "bond_order": 0.68, "charge": -0.88, "hydrogen_bonds_accepted": 1, "angle_from_the_leaving_atom": 91}, {"atoms": "Si2–O9", "group": "O(P)", "length_ang": 1.792, "bond_order": 0.5, "charge": -0.99, "hydrogen_bonds_accepted": 0, "angle_from_the_leaving_atom": 179}], "other_changing_bonds": [{"atoms": "O5–H21", "length_ang": 1.194, "bond_order": 0.43}, {"atoms": "O12–H21", "length_ang": 1.227, "bond_order": 0.4}]}, {"point": "intermediate 2", "what": "an adduct", "molecules": "Si₂H₉PO₈ + 2 H₂O", "free_energy_at_25_C_kJ_per_mol": {"ωB97M-V": 61.8, "PBE0-D3(BJ)": 60.7, "r²SCAN-D4": 59.3, "LC-ωPBE-D3(BJ)": 60.7, "ωB97M-V in C-PCM": 62.8}, "energy_without_thermal_terms_by_ωB97M-V_kJ_per_mol": -14.3, "centre": "Si2", "centre's_charge": 1.89, "centre's_neighbours": [{"atoms": "Si2–O5", "group": "OH(Si), which leaves", "length_ang": 1.96, "bond_order": 0.35, "charge": -0.84, "hydrogen_bonds_accepted": 0}, {"atoms": "Si2–O1", "group": "OH", "length_ang": 1.662, "bond_order": 0.7, "charge": -0.87, "hydrogen_bonds_accepted": 1, "angle_from_the_leaving_atom": 89}, {"atoms": "Si2–O3", "group": "OH", "length_ang": 1.664, "bond_order": 0.7, "charge": -0.87, "hydrogen_bonds_accepted": 1, "angle_from_the_leaving_atom": 88}, {"atoms": "Si2–O4", "group": "OH", "length_ang": 1.65, "bond_order": 0.72, "charge": -0.89, "hydrogen_bonds_accepted": 0, "angle_from_the_leaving_atom": 83}, {"atoms": "Si2–O10", "group": "O(P)", "length_ang": 1.74, "bond_order": 0.55, "charge": -0.98, "hydrogen_bonds_accepted": 0, "angle_from_the_leaving_atom": 178}], "imaginary_modes_counted_as_real_per_cm": ["116i"]}, {"point": "saddle 3", "what": "Between the two ends of its descents, Si2–O5 breaks.", "unstable_mode_per_cm": "83i", "that_mode_mostly_changes": ["Si2–O5"], "free_energy_at_25_C_kJ_per_mol": {"ωB97M-V": 63.4, "PBE0-D3(BJ)": 65.5, "r²SCAN-D4": 64.0, "LC-ωPBE-D3(BJ)": 66.3, "ωB97M-V in C-PCM": 62.8}, "energy_without_thermal_terms_by_ωB97M-V_kJ_per_mol": -10.9, "centre": "Si2", "centre's_charge": 1.9, "centre's_neighbours": [{"atoms": "Si2–O5", "group": "OH(Si), which leaves", "length_ang": 2.241, "bond_order": 0.21, "charge": -0.87, "hydrogen_bonds_accepted": 0}, {"atoms": "Si2–O1", "group": "OH", "length_ang": 1.637, "bond_order": 0.76, "charge": -0.9, "hydrogen_bonds_accepted": 0, "angle_from_the_leaving_atom": 84}, {"atoms": "Si2–O3", "group": "OH", "length_ang": 1.658, "bond_order": 0.7, "charge": -0.88, "hydrogen_bonds_accepted": 1, "angle_from_the_leaving_atom": 83}, {"atoms": "Si2–O4", "group": "OH", "length_ang": 1.632, "bond_order": 0.75, "charge": -0.91, "hydrogen_bonds_accepted": 0, "angle_from_the_leaving_atom": 80}, {"atoms": "Si2–O10", "group": "O(P)", "length_ang": 1.707, "bond_order": 0.58, "charge": -0.98, "hydrogen_bonds_accepted": 0, "angle_from_the_leaving_atom": 178}], "other_imaginary_modes_counted_as_real_per_cm": ["53i"]}, {"point": "the products' complex", "molecules": "SiH₅PO₇ + SiH₄O + 2 H₂O", "free_energy_at_25_C_kJ_per_mol": {"ωB97M-V": 26.4, "PBE0-D3(BJ)": 18.7, "r²SCAN-D4": 18.9, "LC-ωPBE-D3(BJ)": 26.5, "ωB97M-V in C-PCM": 26.9}, "energy_without_thermal_terms_by_ωB97M-V_kJ_per_mol": -48.9, "centre": "Si2", "centre's_charge": 1.97, "centre's_neighbours": [{"atoms": "Si2–O5", "group": "OH(Si), which leaves", "length_ang": 4.34, "bond_order": 0, "charge": -0.9, "hydrogen_bonds_accepted": 1}, {"atoms": "Si2–O1", "group": "OH", "length_ang": 1.616, "bond_order": 0.8, "charge": -0.93, "hydrogen_bonds_accepted": 0}, {"atoms": "Si2–O3", "group": "OH", "length_ang": 1.625, "bond_order": 0.77, "charge": -0.91, "hydrogen_bonds_accepted": 0}, {"atoms": "Si2–O4", "group": "OH", "length_ang": 1.636, "bond_order": 0.73, "charge": -0.88, "hydrogen_bonds_accepted": 1}, {"atoms": "Si2–O11", "group": "O(P)", "length_ang": 1.65, "bond_order": 0.65, "charge": -0.98, "hydrogen_bonds_accepted": 0}]}], "barrier": {"at_25_C_kJ_per_mol": {"ωB97M-V": 68.8, "PBE0-D3(BJ)": 65.8, "r²SCAN-D4": 64.0, "LC-ωPBE-D3(BJ)": 66.3, "ωB97M-V in C-PCM": 76.0}, "range_over_the_methods_kJ_per_mol": 12.0, "that_range_as_percent_of_ωB97M-V's_barrier": 17, "by_ωB97M-V_it_runs": "from the separate reactants to saddle 2", "its_parts_by_ωB97M-V_kJ_per_mol": {"energy_in_a_vacuum": 15.2, "the_continuum": -24.3, "zero_point_energy": 11.5, "thermal_enthalpy": -8.1, "minus_T_times_entropy": 74.4}, "the_same_rise_by_the_structures'_B3LYP-D4_kJ_per_mol": 71.9}, "rates": [{"celsius": 25, "barrier_by_ωB97M-V_kJ_per_mol": 68.8, "log10_of_the_rate_per_second_with_1_mol_per_L_of_etchant": {"ωB97M-V": 0.7, "PBE0-D3(BJ)": 1.3, "r²SCAN-D4": 1.6, "LC-ωPBE-D3(BJ)": 1.2, "ωB97M-V in C-PCM": -0.5}, "log10_of_the_dilute_rate_constant_from_the_separate_reactants_by_ωB97M-V_L_per_mol_s": 0.7}, {"celsius": 80, "barrier_by_ωB97M-V_kJ_per_mol": 81.9, "log10_of_the_rate_per_second_with_1_mol_per_L_of_etchant": {"ωB97M-V": 0.8, "PBE0-D3(BJ)": 1.2, "r²SCAN-D4": 1.7, "LC-ωPBE-D3(BJ)": 1.2, "ωB97M-V in C-PCM": -0.3}}, {"celsius": 160, "barrier_by_ωB97M-V_kJ_per_mol": 100.7, "log10_of_the_rate_per_second_with_1_mol_per_L_of_etchant": {"ωB97M-V": 0.8, "PBE0-D3(BJ)": 1.2, "r²SCAN-D4": 1.8, "LC-ωPBE-D3(BJ)": 1.2, "ωB97M-V in C-PCM": -0.1}}], "net_reaction": {"about": "That bond's reaction with the neutral reagent, between separate molecules in the continuum with no explicit water, each at 1 mol/L but for water, which is pure. Against eight measured equilibria, ωB97M-V's net reactions are 28 kJ/mol (109%) too favourable for the four in which HF replaces a borate's OH, and 6 (47%) off on average for the rest.", "smiles": "O=P(O)(O)O + O[Si](O)(O)O[SiH3] >> O=P(O)(O)O[Si](O)(O)O + O[SiH3]", "free_energy_at_25_C_kJ_per_mol": {"ωB97M-V": 12.1, "PBE0-D3(BJ)": 12.0, "r²SCAN-D4": 12.3, "LC-ωPBE-D3(BJ)": 12.2, "CCSD(T)": 12.9, "ωB97M-V in C-PCM": 11.0}, "energy_without_thermal_terms_by_ωB97M-V_kJ_per_mol": 6.0}, "other_saddles_or_held_points": {"about": "These are the structures' own B3LYP-D4 energies, with no thermal terms, above the reactants' complex. None is on the paths above.", "list": [{"between": ["the reactants' complex", "an adduct"], "is_a_saddle": true, "energy_kJ_per_mol": 56.3, "changing_bonds_ang": ["Si–O 1.96", "O–H 1.58", "O–H 1.16", "O–H 1.26"]}, {"between": ["intermediate 2", "an adduct"], "is_a_saddle": true, "energy_kJ_per_mol": 75.3, "changing_bonds_ang": ["O–H 1.38", "O–H 1.13", "O–H 1.29", "O–H 1.08"]}, {"between": ["the products' complex", "an adduct"], "is_a_saddle": true, "energy_kJ_per_mol": 75.3, "changing_bonds_ang": ["Si–O 1.90", "O–H 1.20", "O–H 1.21", "O–H 1.37", "O–H 1.09"]}, {"between": ["the products' complex", "intermediate 1"], "is_a_saddle": true, "energy_kJ_per_mol": 78.9, "changing_bonds_ang": ["Si–O 1.92", "O–H 1.20", "O–H 1.21"]}]}, "starts_in_the_search": 10032, "doubts": ["Some of these results are doubtful; see the notes after them."], "series": ["Si–OSiH₃, with OH or F on the centre, in which what changes is the number of F groups on the centre", "Si–OSiH₃, with OH or OSiH₃ on the centre, in which what changes is the number of OSiH₃ groups on the centre", "Si(OH)₂–OSiH₃, with OH or O⁻ on the centre, in which what changes is the number of O⁻ groups on the centre", "Si(OH)₃ bound to another Si through O, in which what changes is the group that leaves", "Si–OSiH₃, with OH or CH₃ on the centre, in which what changes is the number of CH₃ groups on the centre", "Si–OSiH₃, with OH or H on the centre, in which what changes is the number of H groups on the centre", "Si–OSiH₃, with OH or NH₂ on the centre, in which what changes is the number of NH₂ groups on the centre", "Si(OH)₃ bound to SiH₃ through a bridge, in which what changes is the bridge", "Si(OH)₃–OSiH₃ with each etchant"], "structures_ang": {"the separate cluster": ["O -1.291 1.929 0.038", "Si -0.788 0.436 0.470", "O 0.247 0.451 1.739", "O -2.203 -0.311 0.795", "O 0.019 -0.307 -0.720", "Si 1.414 -0.958 -1.309", "H -0.630 2.605 -0.171", "H -0.037 0.858 2.571", "H -2.192 -1.245 1.052", "H 2.207 0.100 -1.977", "H 2.203 -1.549 -0.201", "H 1.050 -2.008 -2.287"], "the reactants' complex": ["O -0.881 -3.127 1.194", "Si -0.346 -1.602 0.982", "O -0.279 -0.779 2.409", "O -1.452 -0.770 0.123", "O 1.094 -1.630 0.252", "Si 2.585 -0.979 -0.034", "O -0.226 1.901 2.522", "P -0.500 2.458 1.069", "O -1.854 1.828 0.547", "O 0.648 1.821 0.210", "O -0.581 3.932 1.083", "O 0.275 1.584 -2.318", "O -1.209 -0.750 -2.524", "H -0.254 -3.827 1.434", "H 0.104 -1.206 3.191", "H -1.407 -0.817 -0.873", "H 3.532 -2.104 -0.209", "H 2.542 -0.170 -1.271", "H 3.005 -0.147 1.116", "H -0.207 0.905 2.572", "H -1.801 0.842 0.391", "H -0.248 2.316 -2.679", "H -0.271 0.776 -2.463", "H 0.486 1.758 -0.801", "H -0.717 -1.502 -2.893", "H -2.038 -0.712 -3.029"], "saddle 1": ["O -0.506 -1.579 -1.177", "Si -0.787 -0.853 0.274", "O 0.510 -0.570 1.284", "O -2.055 0.214 0.420", "O -1.456 -2.165 1.067", "Si -1.729 -3.763 0.832", "O 1.990 2.376 -1.621", "P 1.024 1.966 -0.473", "O 1.914 1.539 0.758", "O 0.073 0.855 -0.808", "O 0.312 3.314 -0.148", "O -1.914 2.873 1.023", "O 3.545 0.541 -2.541", "H -0.092 -1.005 -1.838", "H 0.556 -1.154 2.056", "H -2.829 -0.186 0.847", "H -2.317 -4.313 2.077", "H -0.465 -4.483 0.534", "H -2.679 -3.983 -0.288", "H 2.607 1.638 -1.968", "H 1.526 0.699 1.152", "H -0.581 3.196 0.357", "H -2.007 1.901 0.854", "H -1.854 2.963 1.987", "H 4.177 0.232 -1.872", "H 3.037 -0.249 -2.788"], "intermediate 1": ["O -0.575 -1.547 -1.226", "Si -0.722 -0.730 0.215", "O 0.607 -0.595 1.247", "O -2.039 0.273 0.499", "O -1.394 -2.067 1.042", "Si -1.632 -3.657 0.759", "O 1.895 2.257 -1.651", "P 0.982 1.931 -0.443", "O 1.891 1.555 0.781", "O 0.026 0.787 -0.704", "O 0.253 3.270 -0.179", "O -1.951 2.918 0.995", "O 3.517 0.428 -2.414", "H -0.183 -1.035 -1.947", "H 0.606 -1.220 1.987", "H -2.743 -0.184 0.984", "H -2.173 -4.270 1.998", "H -0.365 -4.352 0.407", "H -2.608 -3.884 -0.339", "H 2.543 1.516 -1.944", "H 1.555 0.681 1.171", "H -0.651 3.181 0.340", "H -2.047 1.936 0.869", "H -1.889 3.055 1.954", "H 4.063 0.109 -1.676", "H 3.035 -0.356 -2.724"], "saddle 2": ["O 1.436 -0.256 0.572", "Si 0.125 -0.928 -0.226", "O 0.292 -2.166 -1.307", "O -1.365 -0.242 0.132", "O 0.346 0.227 -1.644", "Si 0.628 -0.164 -3.256", "O 0.742 -0.775 3.104", "P -0.374 -1.809 2.635", "O -0.090 -2.074 1.135", "O -0.413 -2.992 3.517", "O -1.767 -1.037 2.688", "O 0.261 2.566 -1.031", "O -0.600 2.445 1.448", "H 1.880 0.492 0.147", "H 0.237 -3.061 -0.942", "H -1.711 0.414 -0.490", "H -0.511 -0.917 -3.820", "H 0.743 1.148 -3.936", "H 1.892 -0.914 -3.403", "H 1.193 -0.371 2.316", "H 0.293 1.388 -1.370", "H -1.926 -0.562 1.835", "H -0.980 1.548 1.438", "H -0.401 3.039 -1.563", "H -0.057 2.602 -0.072", "H 0.126 2.398 2.090"], "intermediate 2": ["O 0.712 0.887 -0.814", "Si -0.621 0.030 -0.311", "O -0.386 -1.139 0.850", "O -2.135 0.534 -0.731", "O -0.850 1.333 1.135", "Si -2.195 2.324 1.423", "O 1.440 -2.437 -2.581", "P 0.005 -2.556 -1.944", "O 0.181 -3.285 -0.541", "O -0.478 -1.118 -1.611", "O -0.884 -3.312 -2.853", "O 2.917 -0.621 -1.438", "O 1.126 1.514 2.742", "H 0.903 1.713 -0.347", "H -0.461 -0.906 1.786", "H -2.532 0.098 -1.499", "H -3.385 1.496 1.696", "H -2.405 3.234 0.281", "H -1.822 3.095 2.630", "H 2.059 -1.761 -2.142", "H -0.060 1.410 1.790", "H 2.205 0.027 -1.216", "H 0.026 -2.651 0.212", "H 3.488 -0.169 -2.078", "H 1.190 0.733 3.317", "H 1.961 1.528 2.245"], "saddle 3": ["O -1.885 0.511 -1.119", "Si -0.531 -0.118 -0.447", "O -0.673 -1.095 0.884", "O 0.872 0.692 -0.645", "O -0.808 1.518 1.058", "Si 0.356 2.658 1.437", "O 1.534 -2.834 -2.391", "P 0.159 -2.865 -1.627", "O 0.506 -3.255 -0.126", "O -0.366 -1.399 -1.564", "O -0.761 -3.815 -2.284", "O 2.972 -0.701 -1.763", "O -3.108 1.436 2.312", "H -2.201 1.345 -0.743", "H -0.646 -0.673 1.755", "H 1.621 0.223 -1.083", "H -0.216 3.498 2.519", "H 0.651 3.504 0.261", "H 1.585 1.997 1.926", "H 2.140 -2.070 -2.151", "H -1.679 1.525 1.564", "H 3.688 -0.842 -1.122", "H 0.109 -2.615 0.522", "H 3.392 -0.282 -2.532", "H -3.023 1.478 3.278", "H -3.690 2.177 2.081"], "the products' complex": ["O 0.433 0.135 2.036", "Si 1.508 0.079 0.830", "O 2.491 1.371 0.885", "O 2.451 -1.258 0.825", "O -2.366 1.686 -0.285", "Si -1.618 3.111 0.125", "O -0.955 -1.838 -0.583", "P -0.277 -0.781 -1.531", "O -1.221 0.149 -2.197", "O 0.561 -1.611 -2.539", "O 0.739 0.027 -0.629", "O 2.519 -2.850 -1.462", "O -2.117 -0.481 1.346", "H -0.511 -0.131 1.900", "H 2.101 2.248 1.026", "H 3.023 -1.465 1.580", "H -0.158 2.916 0.308", "H -2.233 3.544 1.400", "H -1.834 4.142 -0.921", "H -1.509 -1.437 0.158", "H -2.009 1.183 -1.064", "H 1.342 -2.156 -2.138", "H 2.593 -2.390 -0.595", "H 2.301 -3.771 -1.247", "H -2.396 0.339 0.867", "H -2.857 -0.760 1.907"]}, "notes_on_the_results": {"doubts": ["For saddle 1: a further imaginary mode of 113i cm⁻¹ remained, though it was pushed along that mode and relaxed again.", "For intermediate 2: a further imaginary mode of 116i cm⁻¹ remained, though it was pushed along that mode and relaxed again."]}, "run_times": ["search by a learned potential (OrbMol-v2) plus a model of solvation (26 atoms): 685 s on 32 vCPUs (AMD EPYC).", "convergence of saddles, with the descents to their ends, by B3LYP-D4 in C-PCM water, in PySCF, 8 runs (26 atoms): 381 to 928 s each on 8 vCPUs (AMD EPYC).", "relaxation of the lowest candidates by B3LYP-D4 in C-PCM water, in PySCF, 6 runs (14 to 26 atoms): 112 to 647 s each on 8 vCPUs (AMD EPYC, Intel Xeon).", "vibrations by B3LYP-D4 in C-PCM water, in PySCF, 7 runs (26 atoms): 408 to 664 s each on 32 vCPUs (AMD EPYC, Intel Xeon).", "def2-TZVPD single points in PySCF, in four functionals in SMD water, and in ωB97M-V also in C-PCM and a vacuum, 11 runs (26 atoms): 490 to 736 s each on 8 vCPUs (AMD EPYC, Intel Xeon).", "search by a learned potential (OrbMol-v2) plus a model of solvation, 3 runs (12 to 14 atoms): 74 to 445 s each on 16 vCPUs (AMD EPYC).", "relaxation of the lowest candidates by B3LYP-D4 in C-PCM water, in PySCF, 4 runs (6 to 14 atoms): 17 to 195 s each on 4 vCPUs (AMD EPYC).", "vibrations by B3LYP-D4 in C-PCM water, in PySCF, 3 runs (6 to 12 atoms): 21 to 177 s each on 4 vCPUs (AMD EPYC).", "vibrations by B3LYP-D4 in C-PCM water, in PySCF, 2 runs (14 atoms): 88 to 196 s each on 16 vCPUs (AMD EPYC).", "search by a learned potential (OrbMol-v2) plus a model of solvation, 2 runs (6 to 8 atoms): 18 to 161 s each on 4 vCPUs (AMD EPYC).", "def2-TZVPD single points in PySCF, in four functionals in SMD water, and in ωB97M-V also in C-PCM and a vacuum, 5 runs (6 to 14 atoms): 39 to 249 s each on 4 vCPUs (AMD EPYC, Intel Xeon)."]}